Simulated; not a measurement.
{"property": "migration barrier of a dopant or an impurity", "host": "MoS2", "host_structure": "bulk 2H", "guest": "Zn", "defect": "interstitial Zn", "charge": 2, "unpaired_electrons": 0, "choice_of_charge": "A rough first look in r²SCAN tried the charges +2 and 0. This one was taken as the lowest of those over part of the gap. It needn't be the stable one at a given Fermi level.", "definition": "The highest point of the lowest path that was found on which the guest can travel without end in at least one direction, counted from the defect's lowest form (a form is a relaxed local minimum), at a fixed charge and spin. As for diffusion in equilibrium, the path needn't pass through that form, though a guest that starts there has to get out of it first. The guest may take a host atom's site while that atom stays beside it (within 3.3 Å for the lowest form, unless the path has a lower one, and about 4.7 Å on the way, or 0.3 Å more in the larger cell). It leaves out the energy to form the defect, and any trapping at others.", "method": "Plane-wave PAW DFT in our DFT code, on the host's measured lattice (Physical Review B 65, 092105, 2002), with the supercell fixed and all atoms free, but for one far atom in each layer, whose two coordinates along the layer were fixed to keep the layers in register. Forms were relaxed from many starts and joined by climbing-image elastic bands, in r²SCAN at 420 eV, in 72 sites with one mean-value k-point. The search then went on from its low forms and hops in 192 sites with one mean-value k-point. In all it took 58 relaxations and 18 bands in r²SCAN. r²SCAN's barrier is from single points on the deciding structures, at 520 eV with 2×2×2 k-points. HSE06's adds to each of those the change from r²SCAN to HSE06 in the 72-site cell, where both relaxed the forms and the bands. HSE06 had no search of its own. The barrier has no spin polarisation. Single points at 420 eV, with the searches' k-points, then tested the lowest form and the highest saddle against r²SCAN's triplet and, if that lay under 2.5 eV above, against a start with opposite spins. Warnings about magnetism can come from those. A charged cell has a uniform background, and no correction, which would nearly cancel in a barrier. There is no zero-point, thermal, spin–orbit or added dispersion term.", "known_errors": "Against measured barriers of interstitials, r²SCAN missed 13 in covalent semiconductors, mostly silicon, by 0.11 eV on average (at worst 0.75 too low); 5 of H, Li and He in TiO₂, SnO₂ and In₂O₃ by 0.42 eV on average (at worst 1.15 too low); and 10 loosely measured ones, most in nitrides, by 0.43 eV on average (at worst 1.15 too low). HSE06 did about as well. None was of a halogen or in HfO₂, ZrO₂ or Al₂O₃, and a measured barrier can include trapping or be along a harder direction. The search can miss a lower form or path. A second one, with other random starts and twice the effort, moved 3 of 97 barriers by over 0.1 eV. VASP, on the same structures, came within 0.02 eV of 18 r²SCAN barriers of closed-shell defects in hosts with a gap, on average, and 0.11 at worst.", "migration_barrier_eV": {"r2SCAN": 0.49, "HSE06": 0.44}, "r2SCAN_barrier_is_for_travel": "within the (0 0 1) plane", "directions": {"about": "These are r²SCAN's as relaxed, and those by extent count from form A. Directions and planes are in the conventional cell, and stand for their equivalents, which together may span more dimensions than one path does. All but the lowest had a lighter search, and so are upper bounds.", "r2SCAN_barriers_by_extent_of_travel_eV": {"within the (0 0 1) plane": 0.49}}, "path": {"about": "Structures and energies here are r²SCAN's as relaxed, before the final single points, and energies count from form A. A letter stands for all of a form's copies by symmetry, and a hop may be taken either way. Up to five of the lowest forms are listed, with those on the path. Other atoms than those named may lie well off their sites.", "forms": {"A": {"r2SCAN_energy_eV": 0.0, "is": "Zn between the sites. Nearest to the guest are 6 S at 2.43 Å."}, "B": {"r2SCAN_energy_eV": 0.23, "is": "Zn between the sites. Nearest to the guest are 4 S at 2.15 to 2.29 Å."}}, "hops": [{"hop": 1, "between": ["B", "A"], "largest_moves": "Zn by 1.9 Å", "r2SCAN_energies_along_it_eV": [0.23, 0.49, 0.34, 0.1, 0.0], "is_the_highest": true}], "a_sequence_of_hops_that_repeats": [1, 1], "at_the_highest_saddle": "Nearest to the guest are 3 S at 2.15 to 2.22 Å."}, "r2SCAN_as_relaxed_by_sites_in_the_supercell_eV": {"72": 0.51, "192": 0.49, "72, for the larger cell's form and saddle": 0.51}, "structures": {"about": "The cells are the host's measured ones. The atoms are those within 4.5 Å of the guest, in Å from it, as r²SCAN relaxed them. The saddle needn't lie beside the lowest form.", "space_group": "P6_3/mmc (194)", "conventional_cell_ang": [[3.169, 0.0, 0.0], [-1.585, 2.744, 0.0], [0.0, 0.0, 12.324]], "supercell_ang": [[12.676, 0.0, 0.0], [-6.338, 10.978, 0.0], [0.0, 0.0, 24.648]], "lowest_form": ["Zn 0.00 0.00 0.00", "S -1.58 -0.91 1.60", "S 1.58 0.91 -1.60", "S 0.00 1.82 1.60", "S -1.58 0.91 -1.60", "S 1.58 -0.91 1.60", "S 0.00 -1.83 -1.60", "Mo -1.60 0.92 3.16", "Mo 1.60 0.92 3.16", "Mo 0.00 -1.84 3.16", "Mo 0.00 1.84 -3.16", "Mo 1.59 -0.92 -3.16", "Mo -1.60 -0.92 -3.16", "S 3.16 1.83 1.57", "S -3.16 -1.83 -1.58", "S -3.17 1.83 1.57", "S 0.00 3.65 -1.58", "S 3.16 -1.83 -1.58", "S 0.00 -3.66 1.57"], "highest_saddle": ["Zn 0.00 0.00 0.00", "S -0.71 -0.41 -1.99", "S 1.02 -1.33 1.46", "S -0.64 1.55 1.46", "S -2.22 -1.28 1.39", "Mo -0.64 -0.37 2.98", "S 2.45 -0.40 -1.81", "S 0.88 2.32 -1.81", "S 2.52 1.45 1.41", "S -2.26 2.34 -1.81", "S 0.90 -3.13 -1.81", "Mo -0.69 1.47 -3.42", "Mo 0.92 -1.34 -3.42", "Mo 0.96 2.39 2.98", "Mo 2.55 -0.36 2.98", "S -3.86 -0.40 -1.80", "S -2.28 -3.14 -1.80", "S -0.65 -4.05 1.39", "S -3.83 1.46 1.39", "Mo -2.33 -1.34 -3.40", "Mo 2.48 1.43 -3.36", "Mo 0.93 -3.16 2.96", "Mo -2.27 2.38 2.96"]}, "warnings_in_any_run_including_those_set_aside": {"cutoff_below_recommended": "The cutoff of 420 eV is below the recommended 500 eV.", "neb_end_point": "The last end point has a residual force of 0.0743 eV/Å, so the barrier from this end point is underestimated.", "lost_moment": "An atom or the cell lost its initial magnetic moment."}, "run_times": ["a first look at one charge, with several r²SCAN relaxations side by side, in our DFT code (73 atoms): 176 s on 16 vCPUs (AMD EPYC).", "a stretch of the search, which is many r²SCAN relaxations and elastic bands, in our DFT code, 2 runs (73 to 193 atoms): 1,423 to 2,656 s each on 16 vCPUs (AMD EPYC).", "r²SCAN single point, in our DFT code, 2 runs (73 atoms): 20 to 22 s each on 16 vCPUs (AMD EPYC).", "r²SCAN single point, at the higher cutoff and on the finer mesh, in our DFT code, 2 runs (193 atoms): 262 to 316 s each on 16 vCPUs (AMD EPYC, Intel Xeon).", "relaxations in r²SCAN and then in HSE06, in our DFT code (73 atoms): 76 s on 16 vCPUs (AMD EPYC).", "elastic bands in r²SCAN and then in HSE06, with their ends' relaxations, in our DFT code (73 atoms): 276 s on 16 vCPUs (AMD EPYC).", "HSE06 single point, in our DFT code (73 atoms): 73 s on 16 vCPUs (AMD EPYC).", "r²SCAN single points that test a closed shell against spin-polarised states, in our DFT code (193 atoms): 568 s on 16 vCPUs (AMD EPYC).", "r²SCAN and HSE06 single points that test a closed shell against spin-polarised states, in our DFT code, 2 runs (73 atoms): 374 to 428 s each on 16 vCPUs (AMD EPYC)."]}